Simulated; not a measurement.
{"title": "On bare α-Fe₂O₃(01-12), one Fe atom takes 1 hfac", "sort": "removal by an acid", "process": "A model of a step in thermal atomic layer etching. Materials and reagents are varied systematically, so this pair needn't be a known or workable etch.", "surface": "bare α-Fe₂O₃(01-12). The reacting atom is one of the top Fe atoms, chosen for its low coordination. It starts with 5 O as neighbours.", "notation": "Each energy is that of its equation's right side less the left, so it's negative where energy is released. What isn't in square brackets is a gas. hfac is hexafluoroacetylacetonate.", "series": [{"series": "On oxides, a metal atom takes 1 hfac", "what_changes": "the surface", "here": "bare α-Fe₂O₃(01-12)"}, {"series": "On bare α-Fe₂O₃(01-12), one Fe atom takes 1 of an anionic ligand", "what_changes": "the ligand", "here": "hfac"}, {"series": "On bare α-Fe₂O₃(01-12), one Fe atom takes one hfac after another", "what_changes": "their number", "here": 1}], "method": {"slab": "The slab was cut from the crystal, at r²SCAN+rVV10's lattice, as a stoichiometric and nonpolar one whose ending the learned potential PET-MAD chose. Both its sides were relaxed in r²SCAN+rVV10 before its lowest atoms were held. Its ions start in high spin, in an antiferromagnetic order. The searches for lower electronic states keep that order, and no Hubbard U is used. For this record DFT relaxed all but the 50 held atoms of the slab's 150 (Fe₆₀O₉₀), in a periodic cell of 11.36 by 11.91 Å at 86° (1.35 nm²) that is 30 Å high.", "dft": "Plane-wave PAW DFT in our DFT code, with a cutoff of 570 eV (around which the plane waves fade out), the Γ point alone, Gaussian smearing of 0.02 eV and a dipole correction. Each gas is one molecule in a box, at the same cutoff. Structures were converged on r²SCAN+rVV10's own forces, to 0.03 eV/Å unless a doubt says otherwise, by our optimiser, in which a learned potential only chooses the next point. Each energy is then a single point with a search for lower electronic states, magnetic ones included. The values in HSE06-D3(BJ), rev-vdW-DF2, RPBE and ωB97M-V are such single points on r²SCAN+rVV10's structures, and not those methods' own minima or saddles. RPBE has no dispersion term, so can put a state that dispersion binds, as it does a large adsorbed molecule, far too high.", "search": "Each changed surface was searched with the potential PET-MAD-S 1.6, learned from r²SCAN without spin, with D3(BJ) added, in 432 relaxations from random starts, short hot dynamics, ligands placed anew, hops of anions and hops of protons. That potential was shown Ga in place of Fe. The lowest forms were then annealed and ranked again by a second learned potential, for further starts. Only forms in which every ligand is whole and bonded to the reacting atom, and no other metal atom has moved by over 1.6 Å, were counted. Those counts include a deeper search, from new starts and with more moves of anions, for the surface with 1 hfac on its Fe atom and 1 H on its O atoms. Molecules' shapes and spins were searched with the learned potential OrbMol-v2. DFT relaxed the lowest one or few of each, and its own lowest is given. A lower form may exist."}, "known_errors": ["This sort missed our check against whether acetylacetone etches oxide powders continuously, a little or not at all, which tests only an order. Over 9 cases, the energy of an atom's whole removal from one flat face in r²SCAN+rVV10 put 7 of 20 like pairs (35%) in the measured order, where the mark was 75% and chance gives 50%. So these energies alone don't tell which oxides an acid etches. No other acid was tested. Split afterwards, 4 of 6 pairs of one valence were right, but only 3 of the other 14. The likely reason is that these energies lack the entropy of the gas that is used up, and so favour a metal that takes more ligands.", "A search with twice the effort and another seed led DFT to a form of one of the changed surfaces over 0.1 eV lower in 11 of 46 repeated cases (by up to 1.33 eV). Those repeats were made without any deeper search. On halides, slabs with 1.5 to 2.1 times the atoms changed 12 cases' energies by 0.076 eV on average (2.1% of their mean size), and by at most 0.22. VASP, on the same structures and where it found the same total moments, changed 26 cases' energies by 0.035 eV on average (1.3% of their mean size), and by at most 0.18. A finer k-mesh changed 24 cases' energies by 0.007 eV on average (0.2% of their mean size), and by at most 0.08.", "With two or more ligands on the atom, one search alone can miss a far lower form. ", "Molecules and crystals passed our check of the changes between like cases, against measured or tabulated enthalpies, which include the vibrations that these energies lack. r²SCAN+rVV10's mean errors, with their shares of the enthalpies' mean size, were 0.17 eV (5%) for 19 sublimations of halides, 0.10 eV (9%) for 13 gaseous dimers and adducts, 0.31 eV (33%) for 9 gas reactions that each exchange two to four F for Cl (half of it from InF₃ alone) and 0.33 eV (35%) for 4 reactions that form gaseous acetylacetonates. In the first two groups its values mostly lie above the enthalpies. On r²SCAN+rVV10's structures the four shares were 4, 8, 50 and 52% in HSE06-D3(BJ); 11, 10, 39 and 46% in rev-vdW-DF2; 43, 42, 41 and 53% in RPBE; 4, 5, 35 and 24% in ωB97M-V.", "Energies are electronic ones, extrapolated to no smearing, with no zero-point, thermal or entropy terms and no spin–orbit coupling. They hold for this slab and coverage, and the slab's size wasn't varied for this case.", "These are differences between minima. No barrier was calculated, nor any decomposition of the ligands, and each gas is the one written molecule, though some would condense or form larger ones."], "values": [{"quantity": "energy to take up the last ligand from its acid", "definition": "[the starting surface] + Hhfac → [the surface with 1 hfac on its Fe atom and 1 H on its O atoms]", "eV": {"r²SCAN+rVV10": -2.47, "HSE06-D3(BJ)": -2.29, "rev-vdW-DF2": -1.69, "RPBE": -0.39, "ωB97M-V": -2.75}, "agreement": "The 4 methods with dispersion agree on the sign, and span 1.06 eV, or 43% of r²SCAN+rVV10's value. RPBE, without dispersion, has the same sign as r²SCAN+rVV10."}], "notes": ["HSE06-D3(BJ)'s values are less sure, since the program warned of the starting surface and the surface with 1 hfac on its Fe atom and 1 H on its O atoms (dispersion reference change).", "D3's coefficients for Fe switch near these structures, by a step of about 0.15 eV for each such atom, so HSE06-D3(BJ)'s values, and any that build on them, are less sure."], "states": {"about": "All of these are r²SCAN+rVV10's, unless a key names another method. An atom's number is its place in the cell, and a bonded neighbour is any atom within about 1.3 times the sum of the covalent radii. Atoms' moments are Hirshfeld's. A slab's gap and edges are those of the whole thin slab at its k-points, surface states and underside included, so they aren't the material's own. The dipole is the whole cell's, and is positive where its positive end is on top. Numbers differ from state to state. Positions are those of the reacting atom, its ligands and their bonded neighbours, or of the atoms around a vacancy, with the vacuum along +z.", "each": [{"state": "the starting surface", "formula": "Fe₆₀O₉₀", "bonded_neighbours_Å": {"Fe35": "O137 1.84, O134 1.89, O103 1.97, O101 1.98, O102 2.18"}, "bonds_that_tie_it_to_the_surface_Å": {"Fe35": [1.84, 1.89, 1.97, 1.98, 2.18]}, "bader_charges_e": {"Fe35": 1.76}, "moments_muB": {"cell": 0.0, "Fe35": -3.85, "sizes on the other Fe": "3.85 to 3.90"}, "gap_eV": {"r²SCAN+rVV10": 1.35, "HSE06-D3(BJ)": 3.24}, "band_edges_from_the_vacuum_eV": {"r²SCAN+rVV10": {"highest_filled": -5.79, "lowest_empty": -4.45}, "HSE06-D3(BJ)": {"highest_filled": -6.78, "lowest_empty": -3.55}}, "dipole_e_Å": 0.01, "positions_Å": "Fe35 8.18 10.28 15.08; O101 9.91 11.05 14.50; O102 9.13 8.40 14.50; O103 7.46 10.23 13.24; O134 6.82 9.03 15.50; O137 7.30 11.84 15.50"}, {"state": "the surface with 1 hfac on its Fe atom and 1 H on its O atoms", "formula": "Fe₆₀C₅H₂O₉₂F₆", "other_starts_relaxed_by_dft_lie_higher_by_eV": [0.0, 0.12], "bonded_neighbours_Å": {"Fe35": "O137 1.85, O101 1.94, O151 1.99, O134 2.09, O103 2.10, O102 2.19", "H165": "O134 0.97"}, "bonds_that_tie_it_to_the_surface_Å": {"Fe35": [1.85, 1.94, 2.09, 2.1, 2.19]}, "ligands'_bonds_to_metal_atoms_Å": ["hfac: O151–Fe35 1.99, O163–Fe36 2.02"], "rise_from_its_starting_place_Å": 0.15, "bader_charges_e": {"Fe35": 1.85, "O151": -1.22, "O163": -1.23, "sum over the ligands": -0.78}, "moments_muB": {"cell": 0.0, "Fe35": -3.94, "sizes on the other Fe": "3.84 to 3.91"}, "gap_eV": {"r²SCAN+rVV10": 1.24, "HSE06-D3(BJ)": 3.0}, "band_edges_from_the_vacuum_eV": {"r²SCAN+rVV10": {"highest_filled": -5.79, "lowest_empty": -4.55}, "HSE06-D3(BJ)": {"highest_filled": -6.8, "lowest_empty": -3.79}}, "dipole_e_Å": -0.04, "positions_Å": "Fe35 8.34 10.33 15.23; Fe36 9.35 6.56 15.25; O101 9.95 11.08 14.44; O102 9.11 8.42 14.47; O103 7.47 10.16 13.33; O134 6.77 9.02 15.65; O137 7.30 11.85 15.48; O151 9.08 10.00 17.04; C152 10.02 9.68 17.79; C153 10.95 10.84 18.22; F154 11.05 11.77 17.23; F155 12.18 10.44 18.53; F156 10.44 11.47 19.28; C157 10.26 8.44 18.39; C158 9.58 7.29 18.04; C159 9.88 5.99 18.82; F160 10.63 5.16 18.08; F161 10.53 6.22 19.97; F162 8.74 5.36 19.11; O163 8.75 7.15 17.09; H164 11.02 8.38 19.16; H165 7.06 8.38 16.31"}, {"state": "Hhfac", "formula": "C₅H₂O₂F₆", "bonded_neighbours_Å": {"H1": "O14 1.01"}, "bader_charges_e": {"H1": 0.65, "O14": -1.16}}]}, "run_times": ["r²SCAN+rVV10 relaxation in our DFT code, with the learned potential PET-MAD choosing the steps, 4 runs (150 to 165 atoms): 288 to 1,418 s each on 16 vCPUs (AMD EPYC, Intel Xeon).", "r²SCAN+rVV10 single point in our DFT code, with a search for lower electronic states, 4 runs (150 to 165 atoms): 230 to 636 s each on 16 vCPUs (AMD EPYC, Intel Xeon).", "search for low forms with the learned potential PET-MAD and D3(BJ), 4 runs (152 to 165 atoms): 2,259 to 3,740 s each on 16 vCPUs (AMD EPYC, Intel Xeon).", "search for low forms with the learned potential PET-MAD and D3(BJ) (150 atoms): 2,858 s on 32 vCPUs (AMD EPYC).", "rev-vdW-DF2 single point in our DFT code, with a search for lower electronic states, 2 runs (150 to 165 atoms): 80 to 113 s each on 16 vCPUs (AMD EPYC).", "RPBE single point in our DFT code, with a search for lower electronic states, 2 runs (150 to 165 atoms): 80 to 185 s each on 16 vCPUs (AMD EPYC, AMD EPYC 9755).", "HSE06-D3(BJ) single point in our DFT code, with a search for lower electronic states (150 atoms): 29 s on one H200.", "ωB97M-V single point in our DFT code, with a search for lower electronic states, 2 runs (150 to 165 atoms): 61 to 89 s each on one H100.", "anneals by molecular dynamics, and relaxations with a learned potential, and not DFT (165 atoms): 136 s on one shared H100.", "HSE06-D3(BJ) single point in our DFT code, with a search for lower electronic states (165 atoms): 30 s on one H100.", "search for a molecule's low forms with the learned potential OrbMol-v2 (15 atoms): 82 s on 8 vCPUs (AMD EPYC).", "r²SCAN+rVV10 relaxation of a molecule in our DFT code, with the learned potential OrbMol-v2 choosing the steps (15 atoms): 27 s on 16 vCPUs (AMD EPYC).", "r²SCAN+rVV10 single point of a molecule in our DFT code, with a search for lower electronic states (15 atoms): 29 s on 16 vCPUs (AMD EPYC).", "rev-vdW-DF2 single point of a molecule in our DFT code, with a search for lower electronic states (15 atoms): 20 s on 16 vCPUs (AMD EPYC).", "RPBE single point of a molecule in our DFT code, with a search for lower electronic states (15 atoms): 13 s on 16 vCPUs (AMD EPYC).", "HSE06-D3(BJ) single point of a molecule in our DFT code, with a search for lower electronic states (15 atoms): 19 s on one H200.", "ωB97M-V single point of a molecule in our DFT code, with a search for lower electronic states (15 atoms): 22 s on one H200."]}